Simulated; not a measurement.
{"formula": "Y4Ag2GaAl", "space_group": "R-3m", "property": "plasma frequency and Fermi velocity", "method": {"name": "r²SCAN", "program": "The DFT code and BoltzTraP2 26.3.1", "known_error": "In our tests on 28 metals, its plasma frequencies missed the measured ones by 13% in the median and were mostly too high, most of all in the magnets Fe and FeSn, at 1.7 and 2.6 times the measured."}, "notes": ["BoltzTraP2 interpolated the bands from 826 irreducible k-points. The sums over the Fermi surface are at 300 K, without spin–orbit coupling. The plasma frequency is Drude's, unscreened. All electrons are taken to have one mean free path λ, which isn't calculated. Correlations that make electrons heavier are left out."], "structure": {"cell": {"a": 5.12, "c": 25.112}, "sites": [["Y", "6c", 0, 0, 0.1227], ["Y", "6c", 0, 0, 0.3732], ["Ag", "6c", 0, 0, 0.2446], ["Ga", "3a", 0, 0, 0], ["Al", "3b", 0, 0, 0.5]], "relaxed_in": "r²SCAN", "starting_structure": "a calculated one from the Alexandria database"}, "values": {"plasma_frequency_eV": 2.85, "rms_fermi_velocity_1e5_m_per_s": 3.48, "resistivity_times_mean_free_path_1e-16_ohm_m2": 22.2, "lowest_plasma_frequency_eV": 2.84, "highest_plasma_frequency_eV": 2.87, "resistivity_times_mean_free_path_along_best_axis_1e-16_ohm_m2": 22.1, "resistivity_times_mean_free_path_along_worst_axis_1e-16_ohm_m2": 22.3}, "ground_state": {"method": "r²SCAN", "program": "dft", "energy_above_hull_meV_per_atom": 16, "magnetic_order": "none"}, "notes_on_the_results": {"notes": ["The plasma frequency is 2.84 eV in the ab plane and 2.87 along c, with a root mean square of 2.85. On their own k-mesh, these sums have 0.61 states per eV and atom at the Fermi level.", "The resistivity times λ is 22.1 × 10⁻¹⁶ Ω m² in the ab plane and 22.3 along c, with a harmonic mean of 22.2."]}, "run_times": {"this_property": ["r²SCAN single point with band energies (8 atoms, 256 k-points, bands at 58 k-points): 17 s on 4 vCPUs (AMD EPYC).", "r²SCAN single point with band energies, 6 runs (8 atoms, 256 k-points): from 6 s (bands at 290 k-points) to 18 s (bands at 826 k-points) on 16 vCPUs (AMD EPYC), summing to 73 s.", "BoltzTraP2, band interpolation and Boltzmann transport, 4 runs (8 atoms, 5 bands): from 4 s (290 irreducible k-points) to 5 s (826 irreducible k-points) on 4 vCPUs (AMD EPYC), summing to 19 s.", "Together these used 22 vCPU-minutes."]}}